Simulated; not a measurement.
{"property": "binding energies and charge levels of a defect pair", "host": "α-quartz SiO₂", "formula": "SiO2", "space_group": "P3_221", "defect": "Zr on a site of Si next to an interstitial Li", "symbol": "Zr_Si–Li_i", "method": "The defects' values and the gaps are calculated by DFT, and not measured. The main ones are the hybrid HSE06's, with PBE0's and r²SCAN's beside them where those were obtained. The program is the DFT code, a plane-wave PAW code, at 420 eV, with one mean-value k-point in each supercell. In every functional the cell is held at r²SCAN's lattice, and the host's sites and the distances between them are r²SCAN's. At each charge r²SCAN relaxed many starts in the small cell (sites, bonds made or broken, spins and random moves), and the best of those in the main cell. HSE06 then relaxed the best few at the charges that might be stable, with further starts where a carrier might settle on one atom. PBE0, whose gap is wider, relaxed HSE06's lowest states again. Charged cells have Kumagai and Oba's correction (Phys. Rev. B 89, 195205), by our own code, with the static permittivity. Band edges are the perfect crystal's in the same functional, a hybrid's from a coarse mesh plus r²SCAN's change to a fine one, and they aren't shifted to the measured gap. As a check of the size, r²SCAN's lowest structures were relaxed again in the large cell. There is no spin–orbit coupling, dispersion term or vibrational energy. Each run's spin is collinear and fixed. Open shells with no net spin were tried only on dangling bonds in a covalent crystal, or where some moments had turned over by themselves. Holes on separate anions were mostly tried only with parallel spins, so their net spin is undecided.", "known_error": "Against 60 measured levels of pairs, most of them in Si and none a deep one in an oxide, this method's HSE06 missed by 0.09 eV on average and by at most 0.42, so close levels or spins may be in the wrong order, and 14 of the 60 came out metastable or at or beyond a band's edge. Against 18 measured binding energies HSE06 missed by 0.21 eV on average and by at most 0.74, nearly always binding too strongly. Other functionals' values weren't checked against measurements. Levels in wide-gap oxides and nitrides are probably less sure, since they move with the share of exact exchange. The large cell moved about 95% of r²SCAN's levels and bindings by 0.09 eV or less, though it tends to move a layered host's further. Searching 61 defects again, with three times the random moves, found a lower state in HSE06 for 5 of them, by 0.2 to 0.5 eV, and at 7 of 183 stable charges.", "definitions": "The two parts are nearest neighbours of their kinds of site, and an interstitial lies beside its partner or on an atom beside it. A binding energy is the separate parts' energy less the pair's, so it's positive where they attract. At a fixed charge the parts share it in the cheapest way that their counted states allow, which may leave a hole (h⁺) or an electron (e⁻) to the crystal. At a given Fermi level each has its own stable charge, and electrons come and go at that level. A neutral defect is the lowest of its neutral state and its charged ones with their carriers given to the crystal, at the band's edge or self-trapped. Each charge has the lowest sites, shape and spin that were found for it, so a level may join states on unlike sites. Levels are thermodynamic. Stable charges, structures and unlabelled values are HSE06's. A level at or just beyond an edge is of a localised state, and may lie inside the real gap, above all where HSE06's is too narrow. Another functional's values are for the same charges, from its own valence band, and may lie outside its own gap. They're left out where no such state was obtained in it, or its lowest isn't counted. A state isn't counted if a carrier has over 30% of its weight spread on the far half of the atoms, so shallow, hydrogen-like levels are missing, and such a donor or acceptor shows as charged across the gap. Nor is one in which the host breaks down at an extreme charge, by joining its anions with more holes than the parts bring or by further atoms leaving their sites, though most that have a milder charge's shape do count, as do most pairs with v_O at +2. Such states weren't searched in full. A state's energy is its cell's less the perfect cell's, with its electrons exchanged at the valence band's top and no reservoir for its atoms. Its nearest atoms are in Å from its middle. An atom's moment is the spin in its share of the cell, which can be a neighbour's dangling bond's. A small v is a vacancy.", "notes_with_values_in_HSE06_unless_they_name_another_method": ["Some of these results are doubtful; see the notes after them."], "band_gap_eV": {"HSE06": 7.78, "PBE0": 8.55, "r2SCAN": 6.6}, "binding_energies": {"at_fixed_charge": [{"reaction": "Zr_Si(0) + Li_i(+1) → Zr_Si–Li_i(+1)", "binding_eV": {"HSE06": 0.13, "PBE0": 0.13, "r2SCAN": 0.15, "r2SCAN_in_the_large_cell": 0.12}}, {"reaction": "Zr_Si(0) + Li_i(0) → Zr_Si–Li_i(0)", "binding_eV": {"HSE06": 1.41, "r2SCAN": 1.35}}, {"reaction": "Zr_Si(0) + Li_i(-1) → Zr_Si–Li_i(-1)", "binding_eV": {"HSE06": 1.19, "PBE0": 1.2, "r2SCAN": 1.24, "r2SCAN_in_the_large_cell": 1.1}}], "by_fermi_level_in_HSE06": [{"fermi_level": "the valence band's top", "reaction": "Zr_Si(0) + Li_i(+1) → Zr_Si–Li_i(+1)", "binding_eV": {"HSE06": 0.13}}, {"fermi_level": "mid-gap", "reaction": "Zr_Si(0) + Li_i(+1) → Zr_Si–Li_i(+1)", "binding_eV": {"HSE06": 0.13}}, {"fermi_level": "the conduction band's bottom", "reaction": "Zr_Si(-1) + Li_i(-1) → Zr_Si–Li_i(-1) + e⁻", "binding_eV": {"HSE06": 0.92}}], "between_neutral_defects_in_HSE06": {"binding_eV": {"HSE06": 1.41}, "with_their_carriers_in_the_crystal": []}}, "stable_charges_in_HSE06": [1, 0, -1], "charge_transition_levels": [{"transition": "(+1/0)", "above_valence_band_eV": {"HSE06": 6.16, "PBE0": 6.55, "r2SCAN": 5.27, "r2SCAN_in_the_large_cell": 5.26}, "below_conduction_band_in_HSE06_eV": 1.63}, {"transition": "(0/-1)", "above_valence_band_eV": {"HSE06": 6.31, "PBE0": 6.71, "r2SCAN": 5.41, "r2SCAN_in_the_large_cell": 5.54}, "below_conduction_band_in_HSE06_eV": 1.47}], "parts_alone": {"Zr_Si": {"stable_charges_in_HSE06": [0, -1], "charge_transition_levels": [{"transition": "(0/-1)", "above_valence_band_eV": {"HSE06": 7.5, "PBE0": 7.9, "r2SCAN": 6.55, "r2SCAN_in_the_large_cell": 6.57}, "below_conduction_band_in_HSE06_eV": 0.28}]}, "Li_i": {"stable_charges_in_HSE06": [1, -1], "charge_transition_levels": [{"transition": "(+1/-1)", "above_valence_band_eV": {"HSE06": 6.76, "PBE0": 7.16, "r2SCAN": 5.89, "r2SCAN_in_the_large_cell": 5.89}, "below_conduction_band_in_HSE06_eV": 1.02}], "levels_of_metastable_charges_between": [{"transition": "(+1/0)", "above_valence_band_eV": {"HSE06": 7.43, "r2SCAN": 6.48}, "below_conduction_band_in_HSE06_eV": 0.35}, {"transition": "(0/-1)", "above_valence_band_eV": {"HSE06": 6.1, "r2SCAN": 5.29}, "below_conduction_band_in_HSE06_eV": 1.69}]}}, "states": [{"method": "HSE06", "charge": 1, "stable_for_fermi_levels_eV": [0.0, 6.16], "net_spin_μB": 0, "structure": "One Zr lies 0.37 Å from a 4-fold site of Si, with 4 O at 1.90 to 1.98 Å. One Li lies between the sites, with 4 O at 1.96 to 1.98 Å and 1 Si at 2.59 Å. Those two atoms are 2.84 Å apart.", "energy_eV": {"HSE06": -3760.667}, "of_which_Kumagai_Oba_correction_eV": 0.531, "nearest_atoms": ["Zr -1.42 -0.01 0.00", "Li 1.42 0.01 0.00", "O -2.42 1.38 0.82", "O -2.47 -1.37 -0.81", "O 0.02 -0.71 1.17", "O 2.95 -1.05 -0.64", "O -0.01 0.69 -1.18", "O 2.95 1.08 0.65"], "next_state_found": {"method": "HSE06", "higher_by_eV": {"HSE06": 0.02}, "net_spin_μB": 0, "structure": "One Zr lies on a 4-fold site of Si, with 4 O at 1.91 to 1.98 Å. One Li lies between the sites, with 4 O at 1.91 to 1.98 Å and 2 Si at 2.53 to 2.59 Å. Those two atoms are 3.52 Å apart."}}, {"method": "HSE06", "charge": 0, "stable_for_fermi_levels_eV": [6.16, 6.31], "net_spin_μB": 1, "structure": "One Zr lies 0.43 Å from a 4-fold site of Si, with 4 O at 1.96 to 2.09 Å. One Li lies between the sites, with 4 O at 1.82 to 2.00 Å and 1 Si at 2.59 Å. Those two atoms are 2.91 Å apart. Its largest moments, in μB, are 0.69 on Zr.", "energy_eV": {"HSE06": -3754.51}, "of_which_Kumagai_Oba_correction_eV": 0, "nearest_atoms": ["Zr -1.46 -0.01 -0.01", "Li 1.46 0.01 0.01", "O 0.18 0.72 -1.08", "O 0.17 -0.74 1.07", "O -2.43 1.57 0.62", "O -2.48 -1.55 -0.63", "O 3.00 -1.05 -0.66", "O 3.01 1.08 0.64"], "next_state_found": {"method": "HSE06", "higher_by_eV": {"HSE06": 0.07}, "net_spin_μB": 1, "structure": "One Li lies between the sites, with 4 O at 1.83 to 2.00 Å and 1 Si at 2.58 Å. One Zr lies 0.46 Å from a 4-fold site of Si, with 4 O at 1.96 to 2.07 Å. Those two atoms are 2.89 Å apart. Its largest moments, in μB, are 0.69 on Zr."}}, {"method": "HSE06", "charge": -1, "stable_for_fermi_levels_eV": [6.31, 7.78], "net_spin_μB": 0, "structure": "One O lies between the sites, with 1 Si at 1.76 Å and 1 Zr at 1.89 Å. One Zr lies 0.68 Å from a 4-fold site of Si, with 4 O at 1.89 to 2.18 Å. One Li lies between the sites, with 4 O at 1.83 to 2.04 Å. A 2-fold site of O is empty, 1.79 Å from the O, 1.13 Å from the Zr and 3.49 Å from the Li.", "energy_eV": {"HSE06": -3748.2}, "of_which_Kumagai_Oba_correction_eV": 0.15, "nearest_atoms": ["O 1.26 -0.82 -0.99", "Zr 0.39 0.02 0.46", "Li -2.44 0.03 0.82", "Si 1.26 2.20 -0.87", "Si 1.30 -1.76 -2.47", "O -1.17 1.20 1.43", "O -1.25 -1.14 0.05", "O 1.16 -0.45 2.21", "O -4.01 -0.55 1.93", "O -4.04 0.75 -0.21"], "next_state_found": {"method": "HSE06", "higher_by_eV": {"HSE06": 0.04}, "net_spin_μB": 0, "structure": "One O lies between the sites, with 1 Si at 1.74 Å and 1 Zr at 1.87 Å. One Li lies between the sites, with 4 O at 1.85 to 2.06 Å. One Zr lies 0.65 Å from a 4-fold site of Si, with 4 O at 1.87 to 2.17 Å. A 2-fold site of O is empty, 1.79 Å from the O, 3.51 Å from the Li and 1.16 Å from the Zr."}}], "search": {"charges_tried": [-3, -2, -1, 0, 1], "r2SCAN_relaxations_in_the_small_cell": 322, "r2SCAN_relaxations_in_the_main_cell": 42, "HSE06_relaxations": 22}, "host_crystal": {"lattice": "relaxed in r²SCAN", "primitive_cell_Å": ["4.9208 0.0000 0.0000", "-2.4604 4.2615 0.0000", "0.0000 0.0000 5.4165"], "atoms_Å": ["Si 2.3079 0.0000 3.6110", "Si -1.1539 1.9987 1.8055", "Si 1.3064 2.2628 0.0000", "O -1.0889 3.1153 2.9720", "O 0.3069 1.7608 1.1665", "O 0.7820 3.6469 4.7775", "O 3.2424 0.6146 2.4444", "O 1.3715 1.1462 4.2499", "O 2.7673 2.5007 0.6389"], "static_permittivity_in_r2SCAN_xx_yy_zz": [4.4, 4.4, 4.6], "supercells": {"small": {"atoms": 72, "nearest_image_Å": 10.1}, "main": {"atoms": 144, "nearest_image_Å": 13, "matrix": [[-2, 1, 0], [-2, -3, 0], [2, 1, 2]], "k_point": [0.23, -0.23, -0.25]}, "large": {"atoms": 288, "nearest_image_Å": 16.9}}}, "notes_on_the_results": {"notes_with_values_in_HSE06_unless_they_name_another_method": ["Zr_Si–Li_i(-1) has more of the host's atoms off their sites than at +1, so its further carriers may be held by the rearranged host as much as by the defect.", "Zr_Si(-2) has a state in which atoms of the host have left their sites to take the further electrons, which isn't counted. It would lie under the more positive charges for a Fermi level above 7.19 eV.", "Li_i(-1) has more of the host's atoms off their sites than at +1, so its further carriers may be held by the rearranged host as much as by the defect."]}, "run_times": ["search of many r²SCAN relaxations, four at a time, in the small cell, 8 runs (72 to 73 atoms): 691 to 2,191 s each on 16 vCPUs (AMD EPYC).", "r²SCAN relaxation, in the main cell, 43 runs: 29 to 266 s each on 8 vCPUs (AMD EPYC, Intel Xeon).", "HSE06 band edges, in the primitive cell (9 atoms): 14 s on 32 vCPUs (AMD EPYC).", "r²SCAN band edges, in the primitive cell, 2 runs (9 atoms): 5 to 16 s each on 32 vCPUs (AMD EPYC).", "HSE06 relaxation, in the main cell, 23 runs: 5 to 20 s each on one H100.", "r²SCAN relaxation, in the large cell: 27 s on 32 vCPUs (AMD EPYC).", "r²SCAN relaxation, in the large cell, 3 runs: 6 to 10 s each on one H100.", "PBE0 relaxation, in the main cell, 4 runs: 5 to 9 s each on one H100.", "PBE0 band edges, in the primitive cell (9 atoms): 12 s on 32 vCPUs (AMD EPYC)."]}